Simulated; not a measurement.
{"formula": "Co2Si3", "space_group": "P-4c2", "property": "magnetic moments under pressure", "method": {"name": "r²SCAN, from cells of slightly less and more volume with the shape and atoms relaxed, at 0 K", "program": "dft", "known_error": "In our tests of r²SCAN on three strongly magnetic metals, the net moment's fall with pressure was within 12% of the measured one in two of them, but three times too small in YFe₂, and in 29 crystals whose d ln m/d ln V was 1 or more, another meta-GGA found no magnetic order in half, and typically differed by a factor of two in the rest."}, "notes": ["The remaining notes are on the crystal's structure and ground state.", "A real form can lie above another if it is made at high pressure or temperature. DFT can also misrank two forms, as r²SCAN puts rutile above anatase, and hcp Co above bcc.", "r²SCAN puts the magnetic metals Cr, Fe and Co too low in energy beside many of their compounds, so one that has been made can seem unstable, most of all where that element is among its competing phases."], "caution": "Some of these results are doubtful; see the notes after them.", "structure": {"cell": {"a": 5.35, "c": 8.336}, "sites": [["Co", "2a", 0, 0, 0.25], ["Co", "2d", 0.5, 0.5, 0], ["Co", "4i", 0, 0.5, 0.1304], ["Si", "4e", 0.3276, 0.3276, 0.25], ["Si", "8j", 0.1519, 0.3007, 0.9057]], "relaxed_in": "r²SCAN", "starting_structure": "a calculated one from the Materials Project"}, "values": {"log_moment_slope_with_log_volume": 6.27, "hydrostatic_bulk_modulus_GPa": 175}, "ground_state": {"method": "r²SCAN", "program": "dft", "energy_above_hull_meV_per_atom": 264, "magnetic_order": "ferromagnetic"}, "notes_on_the_results": {"notes": ["With 2% less and more volume (steps of 0.02 in ln V), and the shape and atoms relaxed, in the same magnetic order, the pressure changes by +3.65 and −3.36 GPa, which is a bulk modulus of 175 GPa. Each 1% of volume changes a by 0.30% and c by 0.39%.", "The integral of the spin density's size, which is 0.24 μB per atom, changes by −13.71% when squeezed and by +11.36% when stretched, so d ln m/d ln V is 6.27. The net moment changes by −0.129 and +0.103 μB per formula unit.", "Its elastic constants didn't settle whether the structure is mechanically stable, and these results are for it with its symmetry kept.", "The remaining notes are on the crystal's structure and ground state.", "Another structure of this formula, one from OQMD in space group P-3m1, lies 204 meV per atom below the crystal.", "DFT often gives a metal weak moments that the real one lacks, so this one's may not be real."]}, "run_times": {"this_property": ["r²SCAN relaxation in a fixed cell, 5 runs (20 atoms, 384 k-points, spin-polarised): from 96 s (1 step) to 3.5 min (4 steps) on 16 vCPUs, summing to 11 min."]}}